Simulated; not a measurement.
{"formula": "MgB4O7", "space_group": "Cmcm", "property": "lattice thermal conductivity", "of": {"temperature_K": 300}, "method": {"name": "the phonons' Boltzmann equation with three-phonon, four-phonon and isotope scattering, and wave-like tunnelling between branches, on forces from r²SCAN", "program": "The DFT code, phono3py 4.13 and FourPhonon 1.3, with our own scripts for the force constants", "known_error": "In our test of r²SCAN near 300 K on 44 crystals that are bonded in three dimensions, it lay typically 13% above single crystals' measured values and 50% above polycrystals', and one in ten was off by a factor of 2."}, "notes": ["The conductivity is a mean over directions, for the perfect lattice as it is at 0 K, whether or not that survives to this temperature.", "The force constants were fitted to the forces in 58 randomly displaced supercells, with Born charges found by perturbation theory with r²SCAN.", "The strongest bonds set the cubic forces' share, which says little of a loosely held atom.", "The carriers' medians are weighted by the heat that each mode carries, and that of the free path needn't be the product of the other two. These medians follow whichever modes still carry the heat, so more scattering can raise them.", "Branches are counted from the lowest at each wavevector.", "The phonons' mesh has 294 wavevectors, and a listed mode's share of the heat is that of all its equivalent wavevectors together. The modes nearest Γ also stand for the longer waves that the mesh misses, so their shares, and those of the lowest frequencies, depend on the mesh.", "Tunnelling between branches is in the conductivity, and is left out of the shares of the heat and of the medians.", "The crystal is taken as perfectly ordered, and any mixing of its elements on one kind of site, as in a solid solution, would usually lower the conductivity, and greatly if their masses differ widely.", "An element's sites are numbered in the order in which the structure lists them.", "Wavevectors q are in the reciprocal axes of the conventional cell.", "The remaining notes are on the crystal's structure and ground state.", "The gap in r²SCAN is typically 20 to 30% too narrow, by our tests."], "structure": {"cell": {"a": 10.817, "b": 6.512, "c": 5.138}, "sites": [["Mg", "4c", 0, 0.2305, 0.25], ["B", "8e", 0.2968, 0, 0], ["B", "8g", 0.1174, 0.8045, 0.25], ["O", "4c", 0, 0.9181, 0.25], ["O", "8g", 0.219, 0.9761, 0.25], ["O", "16h", 0.1282, 0.3181, 0.5202]], "relaxed_in": "r²SCAN", "starting_structure": "a calculated one from the Alexandria database"}, "values": {"conductivity_W_per_m_K": 36, "conductivity_by_axis_W_per_m_K": {"a": 32, "b": 34, "c": 44}, "isotopically_pure_conductivity_W_per_m_K": 37, "conductivity_in_100_nm_grains_W_per_m_K": 17, "conductivity_by_axis_within_one_100_nm_grain_W_per_m_K": {"a": 14, "b": 15, "c": 23}, "frequency_below_which_heat_is_carried_in_100_nm_grains_cm-1": {"50%": 179, "90%": 409}, "percent_of_heat_by_the_lowest_three_branches_in_100_nm_grains": 68, "lattice_thermal_diffusivity_mm2_per_s": 13, "isochoric_heat_capacity_MJ_per_m3_K": 2.7, "heat_carriers": {"median_free_path_nm": 110, "median_speed_km_per_s": 6.0, "median_lifetime_ps": 17, "percent_of_heat_capacity_that_carries_half_the_heat": 0.98}, "frequency_below_which_heat_is_carried_cm-1": {"50%": 132, "90%": 305}, "percent_of_heat_by_frequency_cm-1": {"0 to 100": 30, "100 to 150": 31, "150 to 200": 17, "200 to 250": 9, "250 to 300": 3, "300 to 350": 2, "350 to 400": 3, "400 to 450": 1, "over 450": 4}, "percent_of_heat_by_branch": {"1": 30, "2": 31, "3": 22, "4": 2, "5": 1, "6": 1, "7 to 72": 13}, "modes_that_carry_the_most_heat": [{"branch": 2, "at": "q = (0, 1/7, 0)", "equivalent_wavevectors": 2, "frequency_cm-1": 51, "speed_km_per_s": 6.8, "lifetime_ps": 160, "percent_of_heat": 4.4}, {"branch": 2, "at": "q = (0, 0, 1/7)", "equivalent_wavevectors": 2, "frequency_cm-1": 64, "speed_km_per_s": 6.8, "lifetime_ps": 92, "percent_of_heat": 3.6}, {"branch": 3, "at": "q = (1/3, 0, 0)", "equivalent_wavevectors": 2, "frequency_cm-1": 119, "speed_km_per_s": 11, "lifetime_ps": 30, "percent_of_heat": 3.5}, {"branch": 2, "at": "q = (1/3, 1/7, 1/7)", "equivalent_wavevectors": 8, "frequency_cm-1": 107, "speed_km_per_s": 6.5, "lifetime_ps": 30, "percent_of_heat": 3.2}, {"branch": 1, "at": "q = (1/3, 1/7, 0)", "equivalent_wavevectors": 4, "frequency_cm-1": 76, "speed_km_per_s": 6.0, "lifetime_ps": 58, "percent_of_heat": 3.0}, {"branch": 3, "at": "q = (0, 1/7, 1/7)", "equivalent_wavevectors": 4, "frequency_cm-1": 132, "speed_km_per_s": 11, "lifetime_ps": 19, "percent_of_heat": 2.8}, {"branch": 3, "at": "q = (0, 1/7, 0)", "equivalent_wavevectors": 2, "frequency_cm-1": 75, "speed_km_per_s": 10, "lifetime_ps": 43, "percent_of_heat": 2.6}, {"branch": 3, "at": "q = (1/3, 1/7, 0)", "equivalent_wavevectors": 4, "frequency_cm-1": 135, "speed_km_per_s": 10, "lifetime_ps": 17, "percent_of_heat": 2.5}], "heat_capacity_weighted_anharmonic_linewidth_percent_of_frequency": 0.63, "cubic_forces_at_classical_thermal_displacements_percent_of_harmonic": 10, "four_phonon_percent_of_heat_carrying_phonons_scattering": 2, "tunnelling_percent_of_conductivity": 2}, "ground_state": {"method": "r²SCAN", "program": "dft", "energy_above_hull_meV_per_atom": 21, "magnetic_order": "none"}, "notes_on_the_results": {"notes": ["The conductivity would be 2% higher without four-phonon scattering, and unchanged in the relaxation-time approximation.", "Our own correction for the longest sound waves, which phono3py's mesh samples poorly, gives 16% of the conductivity.", "The grains' walls are taken to scatter every phonon. The conductivity in grains includes 0.57 W/(m K) of tunnelling, which was calculated again with the walls' scattering added to the modes' widths. The values by axis within one grain include tunnelling.", "By the fitted force constants, the lowest optical mode at Γ is 192 cm⁻¹, with 68% of its kinetic energy on O (50% on O3 and 17% on O2), 21% on Mg and 10% on B; and the lowest mode of the waves that double the cell, at the zone-boundary point q = (1, 0, 0), is 150 cm⁻¹, moving the atoms mostly along b, with 74% of its kinetic energy on O (45% on O3 and 26% on O2) and 24% on B (15% on B1). A mode can be low because its atoms are heavy, so these shares needn't show which atom is held most loosely.", "A separate calculation of its harmonic spectrum, by frozen waves, found no imaginary mode at its own wavevectors.", "The remaining notes are on the crystal's structure and ground state.", "The crystal lies 21 meV per atom above another structure of this formula, one from the Materials Project in space group Pbca."]}, "run_times": {"this_property": ["Drawing of randomly displaced supercells: 2 s on 4 vCPUs (AMD EPYC).", "r²SCAN single point, 46 runs: from 5 s (96 atoms, 4 k-points) to 14 s (120 atoms, 9 k-points) on 16 vCPUs (AMD EPYC), summing to 6.8 min.", "r²SCAN single point, 16 runs: from 6 s (72 atoms, 4 k-points) to 14 s (96 atoms, 3 k-points) on 4 vCPUs, summing to 2.6 min.", "r²SCAN DFPT permittivity and Born charges with their ground state (24 atoms, 75 k-points, further k-points of its own for the field's response): 10 s on 16 vCPUs (AMD EPYC).", "phono3py and FourPhonon, phonon Boltzmann transport with three-phonon scattering and randomly sampled four-phonon processes, after a fit of force constants to given forces (24 atoms, 294 three-phonon q-points): 9.6 min on 16 vCPUs (AMD EPYC).", "Together these used 4.6 vCPU-hours."]}}